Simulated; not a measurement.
{"formula": "PrPdSn", "space_group": "P-62m", "property": "optical response and colour of a metal", "method": {"name": "r²SCAN", "program": "our DFT code", "known_error": "In our tests on 21 metals, its reflectance near 633 nm missed the measured one by 4 percentage points in the median, but by 19 to 28 in copper, TiN and AuAl₂, and in an earlier test by 38 in VN."}, "notes": ["The spectrum is that of independent particles, without local fields or spin–orbit coupling. The free electrons' damping isn't calculated, but taken as 0.1 eV. The transitions between bands are smeared by 0.1 eV, and their lifetimes, which would smooth peaks and dips, are left out.", "A reflectance is a flat surface's at normal incidence, and the colour is that of its mirror reflection in daylight. They and ε are means over polarisations. The film is free-standing and has that mean ε, and the sunlight is AM1.5G. The sphere is far smaller than the wavelength, and a value for a range is a mean over photon energy. The dip is the lowest clear local minimum from 390 to 750 nm, and its place is only rough.", "The 4f electrons of Pr are held in the core, so every transition from or to them is missing.", "The lowest plasmon is taken as the first energy at which ε₁ rises through zero with an ε₂ under 2, or under 5 if that zero is sharp. The strongest peak of energy loss can lie far higher. Over 8 eV ε₁ often grazes zero, so the plasmon can be many eV wide, and another zero could have counted. Its energy hasn't been tested against measurement.", "The remaining notes are on the crystal's structure and ground state.", "Pr is calculated as trivalent, with its 4f electrons held in the core, so their moment and levels are left out. Its PAW file is pslibrary's, regenerated with an added f projector that was set by agreement with VASP.", "The ground state's values with spin–orbit coupling are our DFT code's without it, plus the changes that VASP finds in r²SCAN, since our DFT code can't add it with our PAW files that hold 4f electrons in the core."], "structure": {"cell": {"a": 7.653, "c": 4.16}, "sites": [["Pr", "3f", 0.4125, 0, 0], ["Pd", "1a", 0, 0, 0], ["Pd", "2d", "1/3", "2/3", 0.5], ["Sn", "3g", 0.7507, 0, 0.5]], "relaxed_in": "r²SCAN", "starting_structure": "a calculated one from the Materials Project"}, "values": {"unscreened_plasma_energy_of_free_electrons_eV": 2.42, "least_unscreened_plasma_energy_over_polarisations_eV": 2.05, "polarisation_of_plasmon_and_onset": "along c", "lowest_plasmon_eV": 13.21, "interband_onset_eV": null, "reflectance_percent": {"450 nm": 48, "550 nm": 48, "633 nm": 50, "650 nm": 52}, "permittivity_at_633_nm": {"ε1": 3.1, "ε2": 19}, "dip_in_reflectance": {"wavelength_nm": 520, "reflectance_percent": 46}, "interband_ε2": {"0.5 eV": 15, "0.75 eV": 20, "1 eV": 34, "1.25 eV": 30, "1.5 eV": 31, "2 eV": 19, "3 eV": 20, "5 eV": 7.7}, "colour_CIELAB": {"L*": 75, "a*": 3, "b*": 0, "C*": 3}, "sunlight_absorbed_by_an_opaque_piece_percent": 47, "daylight_through_a_10_nm_film_percent": 25, "width_of_hyperbolic_range_eV": 0.0, "absorption_of_a_small_sphere_in_water_um2_per_um3": {"400 to 700 nm": 12, "700 to 1350 nm": 3.8}, "mean_interband_ε2_from_800_to_2500_nm": 27}, "ground_state": {"method": "r²SCAN", "program": "our DFT code", "energy_above_hull_meV_per_atom": 0, "magnetic_order_without_4f_moments": "none"}, "notes_on_the_results": {"notes": ["The free electrons' plasma energy is 2.42 eV (2.1 across c and 3.0 along c). The plasmon is given for light polarised along c, where the crystal conducts best. That polarisation's ε₁ first rises through zero at 0.44 eV, but with an ε₂ of 16 that is too damped to count as a plasmon. The lowest zero that is sharp, or has little loss, is the plasmon at 13.21 eV.", "Up to 8 eV, the mean ε₂ of the transitions between bands has local peaks of 34 at 1.1 eV and 20 at 3.1 eV. For light polarised along c, the ε₂ of the transitions between bands is already over 1 at 0.3 eV, the lowest energy that is looked at, so no onset is given. A clear window, in which it stays under 1 just above the plasmon, is looked for only where the plasmon lies under 5 eV.", "At 633 nm, depending on the polarisation, it reflects 51% across c and 49% along c, a contrast of 2 points.", "The absorption of a small sphere of it in water has no strong, clear peak between 0.5 and 5 eV, but rises to 65 μm² per μm³ by 5 eV. The sphere's plasmon needs ε₁ near −3.5 and a small ε₂.", "From 1.45 eV to 1.89 eV, ε₁ is negative for one polarisation and positive for another, and that is the widest of several such stretches. But to count as hyperbolic it has to be larger in size than ε₂ in both, and no such range is 0.05 eV wide. Within that stretch it comes nearest at 1.60 eV, where ε is 9.9 + 34i across c and −2.2 + 24i along c."]}, "run_times": {"this_property": ["Our DFT code, r²SCAN single point with independent-particle optics (9 atoms, 396 k-points, 90 empty bands): 25 min on 4 vCPUs (AMD EPYC)."]}}